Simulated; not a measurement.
{"formula": "Rb3NaNp2Se6", "space_group": "C2/m", "property": "a calculation that gave no result", "of": {"calculation": "an absorption spectrum", "settings": {"gap": "HSE06", "wavelength": 589, "thickness": 500}}, "method": {"name": "an absorption spectrum, for the crystal as relaxed in r²SCAN+rVV10", "program": "dft"}, "notes": ["The remaining notes are on the crystal's structure and ground state.", "A partly filled 5f shell has several states in r²SCAN, and a calculation can end in one that is up to 0.1 eV per atom above the lowest, with another gap and another ranking of the magnetic orders.", "The ground state's moments on neptunium are the spins alone, without the orbital moments that spin–orbit coupling brings. The real moments on neptunium, and their order, may be quite different, or they may vanish.", "With moments on an open 5f shell, the gap in r²SCAN+rVV10 was typically one to two thirds of HSE06's in our tests, both without spin–orbit coupling, which may narrow them.", "With spin–orbit coupling a gap in r²SCAN+rVV10 is usually too narrow, so it needn't be nearer the real one than the gap without.", "r²SCAN+rVV10 can choose the wrong magnetic order, or give one to a crystal that really has none."], "structure": {"cell": {"a": 7.402, "b": 12.816, "c": 8.212, "beta": 107.31}, "sites": [["Rb", "2a", 0, 0, 0], ["Rb", "4g", 0, 0.3439, 0], ["Na", "2d", 0, 0.5, 0.5], ["Np", "4h", 0, 0.1675, 0.5], ["Se", "4i", 0.21, 0, 0.6939], ["Se", "8j", 0.2452, 0.3214, 0.6999]], "relaxed_in": "r²SCAN+rVV10", "starting_structure": "a calculated one from the Alexandria database"}, "ground_state": {"method": "r²SCAN+rVV10", "program": "dft", "energy_above_hull_meV_per_atom": 0, "magnetic_order": "antiferromagnetic"}, "notes_on_the_results": {"notes": ["The electrons settled in another state when the spectrum was calculated."]}, "run_times": {"this_calculation": ["r²SCAN+rVV10 single point with independent-particle optics (12 atoms, 5×5×5 k-mesh, 89 empty bands, k·p interpolation between the k-points, spin-polarised): 12 min on 16 vCPUs (AMD EPYC)."]}}